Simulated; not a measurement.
{"formula": "NaHSeO4", "space_group": "P2_1/c", "property": "shifts of the vibrations at Γ with pressure", "method": {"name": "harmonic modes at Γ, from force constants by perturbation theory in r²SCAN, in cells with 2% less and more volume, with the shape and atoms relaxed", "program": "The DFT code, with our own scripts for the modes and their slopes", "known_error": "In our tests on 14 insulators without moments, half of 62 measured slopes, all under 10 cm⁻¹ per GPa, were met within 0.4, and nine in ten within 1.1."}, "notes": ["A Grüneisen parameter is −d ln ν/d ln V, and a slope is that times the frequency over the bulk modulus, both at zero pressure and 0 K.", "In our tests, two codes' Grüneisen parameters differed by up to 0.15 for lines above 170 cm⁻¹, and mostly by up to 0.4 for those from 90 to 150, and none under 90 was compared. For a line near 90 cm⁻¹ that pressure softens fast, they were −5.9 and −4.4.", "Polar modes are taken at their transverse frequencies.", "The cell's angles change too, so the axes' changes needn't add up to the volume's.", "The remaining notes are on the crystal's structure and ground state.", "The gap in r²SCAN is typically 20 to 30% too narrow, by our tests."], "structure": {"cell": {"a": 5.283, "b": 7.899, "c": 9.34, "beta": 111.83}, "sites": [["Na", "4e", -0.0028, 0.0019, 0.2954], ["H", "4e", 0.3731, 0.0366, 0.1317], ["Se", "4e", 0.4151, 0.7252, 0.5619], ["O", "4e", 0.2294, 0.6086, 0.0484], ["O", "4e", 0.2683, 0.2456, 0.8232], ["O", "4e", 0.2714, 0.5677, 0.6393], ["O", "4e", 0.3808, 0.6552, 0.3907]], "relaxed_in": "r²SCAN", "starting_structure": "a measured one from the Crystallography Open Database"}, "values": {"highest_mode_slope_cm-1_per_GPa": -37.6, "highest_mode_gruneisen_parameter": -0.34, "least_gruneisen_parameter_of_modes_from_50_cm-1": -0.39, "modes": [{"frequency_cm-1": 62, "symmetry": "Bg", "allowed_in": "Raman", "gruneisen_parameter": 1.4, "slope_cm-1_per_GPa": 3.0, "kinetic_energy_and_motion": "O 48%, Se 44%; shifts HSeO₄ groups"}, {"frequency_cm-1": 66, "symmetry": "Ag", "allowed_in": "Raman", "gruneisen_parameter": 1.8, "slope_cm-1_per_GPa": 4.2, "kinetic_energy_and_motion": "Se 50%, O 46%; shifts HSeO₄ groups"}, {"frequency_cm-1": 76, "symmetry": "Au", "allowed_in": "infrared", "gruneisen_parameter": 2.6, "slope_cm-1_per_GPa": 7.0, "kinetic_energy_and_motion": "O 50%, Se 48%; shifts HSeO₄ groups"}, {"frequency_cm-1": 82, "symmetry": "Bu", "allowed_in": "infrared", "gruneisen_parameter": 1.8, "slope_cm-1_per_GPa": 5.2, "kinetic_energy_and_motion": "Se 50%, O 49%; shifts HSeO₄ groups"}, {"frequency_cm-1": 88, "symmetry": "Bg", "allowed_in": "Raman", "gruneisen_parameter": 0.7, "slope_cm-1_per_GPa": 2.3, "kinetic_energy_and_motion": "Se 51%, O 35%; shifts HSeO₄ groups"}, {"frequency_cm-1": 92, "symmetry": "Ag", "allowed_in": "Raman", "gruneisen_parameter": 1.5, "slope_cm-1_per_GPa": 4.9, "kinetic_energy_and_motion": "Se 54%, O 45%; shifts HSeO₄ groups"}, {"frequency_cm-1": 96, "symmetry": "Au", "allowed_in": "infrared", "gruneisen_parameter": 0.7, "slope_cm-1_per_GPa": 2.4, "kinetic_energy_and_motion": "O 63%, Se 31%"}, {"frequency_cm-1": 102, "symmetry": "Ag", "allowed_in": "Raman", "gruneisen_parameter": 0.8, "slope_cm-1_per_GPa": 2.9, "kinetic_energy_and_motion": "O 63%, Na 31%; turns HSeO₄ groups"}, {"frequency_cm-1": 104, "symmetry": "Au", "allowed_in": "infrared", "gruneisen_parameter": 1.3, "slope_cm-1_per_GPa": 4.7, "kinetic_energy_and_motion": "O 60%, Se 33%; shifts HSeO₄ groups"}, {"frequency_cm-1": 105, "symmetry": "Bu", "allowed_in": "infrared", "gruneisen_parameter": 0.8, "slope_cm-1_per_GPa": 2.8, "kinetic_energy_and_motion": "O 93%; turns HSeO₄ groups"}, {"frequency_cm-1": 109, "symmetry": "Bg", "allowed_in": "Raman", "gruneisen_parameter": 0.8, "slope_cm-1_per_GPa": 2.9, "kinetic_energy_and_motion": "O 80%, Se 15%; turns HSeO₄ groups"}, {"frequency_cm-1": 110, "symmetry": "Ag", "allowed_in": "Raman", "gruneisen_parameter": 1.1, "slope_cm-1_per_GPa": 4.2, "kinetic_energy_and_motion": "O 44%, Se 30%, Na 26%"}, {"frequency_cm-1": 127, "symmetry": "Au", "allowed_in": "infrared", "gruneisen_parameter": 0.5, "slope_cm-1_per_GPa": 2.3, "kinetic_energy_and_motion": "O 77%, Na 21%; turns HSeO₄ groups"}, {"frequency_cm-1": 130, "symmetry": "Ag", "allowed_in": "Raman", "gruneisen_parameter": 0.6, "slope_cm-1_per_GPa": 2.6, "kinetic_energy_and_motion": "O 65%, Na 30%; turns HSeO₄ groups"}, {"frequency_cm-1": 133, "symmetry": "Bu", "allowed_in": "infrared", "gruneisen_parameter": 1.6, "slope_cm-1_per_GPa": 7.3, "kinetic_energy_and_motion": "O 82%; turns HSeO₄ groups"}, {"frequency_cm-1": 138, "symmetry": "Au", "allowed_in": "infrared", "gruneisen_parameter": 1.8, "slope_cm-1_per_GPa": 8.8, "kinetic_energy_and_motion": "Na 78%, O 21%"}, {"frequency_cm-1": 143, "symmetry": "Bg", "allowed_in": "Raman", "gruneisen_parameter": 1.4, "slope_cm-1_per_GPa": 6.8, "kinetic_energy_and_motion": "Se 44%, O 41%; shifts HSeO₄ groups"}, {"frequency_cm-1": 158, "symmetry": "Bg", "allowed_in": "Raman", "gruneisen_parameter": 2.2, "slope_cm-1_per_GPa": 12.4, "kinetic_energy_and_motion": "O 56%, Na 39%"}, {"frequency_cm-1": 163, "symmetry": "Bg", "allowed_in": "Raman", "gruneisen_parameter": 2.0, "slope_cm-1_per_GPa": 11.5, "kinetic_energy_and_motion": "O 57%, Na 38%"}, {"frequency_cm-1": 165, "symmetry": "Ag", "allowed_in": "Raman", "gruneisen_parameter": 2.2, "slope_cm-1_per_GPa": 13.1, "kinetic_energy_and_motion": "Na 58%, O 28%"}, {"frequency_cm-1": 173, "symmetry": "Au", "allowed_in": "infrared", "gruneisen_parameter": 2.93, "slope_cm-1_per_GPa": 18.0, "kinetic_energy_and_motion": "Na 89%"}, {"frequency_cm-1": 176, "symmetry": "Bu", "allowed_in": "infrared", "gruneisen_parameter": 1.83, "slope_cm-1_per_GPa": 11.4, "kinetic_energy_and_motion": "Na 58%, O 38%"}, {"frequency_cm-1": 179, "symmetry": "Ag", "allowed_in": "Raman", "gruneisen_parameter": 0.97, "slope_cm-1_per_GPa": 6.2, "kinetic_energy_and_motion": "O 61%, Na 27%"}, {"frequency_cm-1": 184, "symmetry": "Bu", "allowed_in": "infrared", "gruneisen_parameter": 2.03, "slope_cm-1_per_GPa": 13.3, "kinetic_energy_and_motion": "Na 81%"}, {"frequency_cm-1": 186, "symmetry": "Au", "allowed_in": "infrared", "gruneisen_parameter": 2.17, "slope_cm-1_per_GPa": 14.3, "kinetic_energy_and_motion": "Na 60%, O 36%"}, {"frequency_cm-1": 193, "symmetry": "Ag", "allowed_in": "Raman", "gruneisen_parameter": 1.86, "slope_cm-1_per_GPa": 12.7, "kinetic_energy_and_motion": "Na 55%, O 38%"}, {"frequency_cm-1": 194, "symmetry": "Bu", "allowed_in": "infrared", "gruneisen_parameter": 2.61, "slope_cm-1_per_GPa": 17.9, "kinetic_energy_and_motion": "Na 83%"}, {"frequency_cm-1": 200, "symmetry": "Bg", "allowed_in": "Raman", "gruneisen_parameter": 1.97, "slope_cm-1_per_GPa": 14.0, "kinetic_energy_and_motion": "Na 49%, O 47%"}, {"frequency_cm-1": 203, "symmetry": "Ag", "allowed_in": "Raman", "gruneisen_parameter": 3.07, "slope_cm-1_per_GPa": 22.1, "kinetic_energy_and_motion": "Na 63%, O 32%"}, {"frequency_cm-1": 205, "symmetry": "Bg", "allowed_in": "Raman", "gruneisen_parameter": 1.81, "slope_cm-1_per_GPa": 13.2, "kinetic_energy_and_motion": "O 48%, Na 43%"}, {"frequency_cm-1": 215, "symmetry": "Bg", "allowed_in": "Raman", "gruneisen_parameter": 1.55, "slope_cm-1_per_GPa": 11.8, "kinetic_energy_and_motion": "Na 86%"}, {"frequency_cm-1": 241, "symmetry": "Au", "allowed_in": "infrared", "gruneisen_parameter": 1.5, "slope_cm-1_per_GPa": 12.9, "kinetic_energy_and_motion": "O 78%, Na 19%; turns HSeO₄ groups"}, {"frequency_cm-1": 247, "symmetry": "Bu", "allowed_in": "infrared", "gruneisen_parameter": 1.34, "slope_cm-1_per_GPa": 11.7, "kinetic_energy_and_motion": "O 68%, Na 29%; turns HSeO₄ groups"}, {"frequency_cm-1": 314, "symmetry": "Bu", "allowed_in": "infrared", "gruneisen_parameter": 0.49, "slope_cm-1_per_GPa": 5.5, "kinetic_energy_and_motion": "O 90%; bends HSeO₄ groups"}, {"frequency_cm-1": 316, "symmetry": "Bg", "allowed_in": "Raman", "gruneisen_parameter": 0.59, "slope_cm-1_per_GPa": 6.6, "kinetic_energy_and_motion": "O 92%; bends HSeO₄ groups"}, {"frequency_cm-1": 318, "symmetry": "Au", "allowed_in": "infrared", "gruneisen_parameter": 0.5, "slope_cm-1_per_GPa": 5.6, "kinetic_energy_and_motion": "O 90%; bends HSeO₄ groups"}, {"frequency_cm-1": 318, "symmetry": "Ag", "allowed_in": "Raman", "gruneisen_parameter": 0.22, "slope_cm-1_per_GPa": 2.5, "kinetic_energy_and_motion": "O 94%; bends HSeO₄ groups"}, {"frequency_cm-1": 323, "symmetry": "Bg", "allowed_in": "Raman", "gruneisen_parameter": 0.34, "slope_cm-1_per_GPa": 3.9, "kinetic_energy_and_motion": "O 91%; bends HSeO₄ groups"}, {"frequency_cm-1": 332, "symmetry": "Ag", "allowed_in": "Raman", "gruneisen_parameter": 0.63, "slope_cm-1_per_GPa": 7.4, "kinetic_energy_and_motion": "O 90%; bends HSeO₄ groups"}, {"frequency_cm-1": 334, "symmetry": "Bu", "allowed_in": "infrared", "gruneisen_parameter": 0.39, "slope_cm-1_per_GPa": 4.7, "kinetic_energy_and_motion": "O 90%; bends HSeO₄ groups"}, {"frequency_cm-1": 344, "symmetry": "Au", "allowed_in": "infrared", "gruneisen_parameter": 0.39, "slope_cm-1_per_GPa": 4.7, "kinetic_energy_and_motion": "O 87%; bends HSeO₄ groups"}, {"frequency_cm-1": 364, "symmetry": "Ag", "allowed_in": "Raman", "gruneisen_parameter": 0.16, "slope_cm-1_per_GPa": 2.1, "kinetic_energy_and_motion": "O 76%, Se 21%; bends HSeO₄ groups"}, {"frequency_cm-1": 375, "symmetry": "Bg", "allowed_in": "Raman", "gruneisen_parameter": 0.05, "slope_cm-1_per_GPa": 0.7, "kinetic_energy_and_motion": "O 78%, Se 20%; bends HSeO₄ groups"}, {"frequency_cm-1": 375, "symmetry": "Bu", "allowed_in": "infrared", "gruneisen_parameter": 0.05, "slope_cm-1_per_GPa": 0.6, "kinetic_energy_and_motion": "O 76%, Se 21%; bends HSeO₄ groups"}, {"frequency_cm-1": 381, "symmetry": "Au", "allowed_in": "infrared", "gruneisen_parameter": 0.4, "slope_cm-1_per_GPa": 5.5, "kinetic_energy_and_motion": "O 76%, Se 19%; bends HSeO₄ groups"}, {"frequency_cm-1": 388, "symmetry": "Bu", "allowed_in": "infrared", "gruneisen_parameter": 0.28, "slope_cm-1_per_GPa": 3.9, "kinetic_energy_and_motion": "O 79%, Se 19%; bends HSeO₄ groups"}, {"frequency_cm-1": 389, "symmetry": "Au", "allowed_in": "infrared", "gruneisen_parameter": 0.21, "slope_cm-1_per_GPa": 2.8, "kinetic_energy_and_motion": "O 83%, Se 15%; bends HSeO₄ groups"}, {"frequency_cm-1": 394, "symmetry": "Ag", "allowed_in": "Raman", "gruneisen_parameter": 0.36, "slope_cm-1_per_GPa": 5.0, "kinetic_energy_and_motion": "O 79%, Se 19%; bends HSeO₄ groups"}, {"frequency_cm-1": 408, "symmetry": "Bg", "allowed_in": "Raman", "gruneisen_parameter": 0.35, "slope_cm-1_per_GPa": 5.0, "kinetic_energy_and_motion": "O 82%, Se 16%; bends HSeO₄ groups"}, {"frequency_cm-1": 424, "symmetry": "Bu", "allowed_in": "infrared", "gruneisen_parameter": 0.43, "slope_cm-1_per_GPa": 6.4, "kinetic_energy_and_motion": "O 83%; bends HSeO₄ groups"}, {"frequency_cm-1": 430, "symmetry": "Au", "allowed_in": "infrared", "gruneisen_parameter": 0.37, "slope_cm-1_per_GPa": 5.6, "kinetic_energy_and_motion": "O 84%; bends HSeO₄ groups"}, {"frequency_cm-1": 433, "symmetry": "Ag", "allowed_in": "Raman", "gruneisen_parameter": 0.41, "slope_cm-1_per_GPa": 6.3, "kinetic_energy_and_motion": "O 83%; bends HSeO₄ groups"}, {"frequency_cm-1": 439, "symmetry": "Bg", "allowed_in": "Raman", "gruneisen_parameter": 0.4, "slope_cm-1_per_GPa": 6.3, "kinetic_energy_and_motion": "O 86%; bends HSeO₄ groups"}, {"frequency_cm-1": 668, "symmetry": "Ag", "allowed_in": "Raman", "gruneisen_parameter": 0.33, "slope_cm-1_per_GPa": 7.7, "kinetic_energy_and_motion": "O 79%, Se 17%; stretches Se–O"}, {"frequency_cm-1": 673, "symmetry": "Au", "allowed_in": "infrared", "gruneisen_parameter": 0.3, "slope_cm-1_per_GPa": 7.2, "kinetic_energy_and_motion": "O 81%, Se 17%; stretches Se–O"}, {"frequency_cm-1": 679, "symmetry": "Bu", "allowed_in": "infrared", "gruneisen_parameter": 0.3, "slope_cm-1_per_GPa": 7.2, "kinetic_energy_and_motion": "O 81%, Se 17%; stretches Se–O"}, {"frequency_cm-1": 683, "symmetry": "Bg", "allowed_in": "Raman", "gruneisen_parameter": 0.32, "slope_cm-1_per_GPa": 7.6, "kinetic_energy_and_motion": "O 78%, Se 19%; stretches Se–O"}, {"frequency_cm-1": 779, "symmetry": "Au", "allowed_in": "infrared", "gruneisen_parameter": 0.53, "slope_cm-1_per_GPa": 14.7, "kinetic_energy_and_motion": "H 90%; bends HSeO₄ groups"}, {"frequency_cm-1": 783, "symmetry": "Bu", "allowed_in": "infrared", "gruneisen_parameter": 0.54, "slope_cm-1_per_GPa": 15.1, "kinetic_energy_and_motion": "H 91%; bends HSeO₄ groups"}, {"frequency_cm-1": 784, "symmetry": "Ag", "allowed_in": "Raman", "gruneisen_parameter": 0.57, "slope_cm-1_per_GPa": 15.7, "kinetic_energy_and_motion": "H 91%; bends HSeO₄ groups"}, {"frequency_cm-1": 784, "symmetry": "Bg", "allowed_in": "Raman", "gruneisen_parameter": 0.52, "slope_cm-1_per_GPa": 14.6, "kinetic_energy_and_motion": "H 89%; bends HSeO₄ groups"}, {"frequency_cm-1": 854, "symmetry": "Ag", "allowed_in": "Raman", "gruneisen_parameter": 0.09, "slope_cm-1_per_GPa": 2.8, "kinetic_energy_and_motion": "O 91%; stretches Se–O"}, {"frequency_cm-1": 864, "symmetry": "Bg", "allowed_in": "Raman", "gruneisen_parameter": 0.14, "slope_cm-1_per_GPa": 4.4, "kinetic_energy_and_motion": "O 89%; stretches Se–O"}, {"frequency_cm-1": 875, "symmetry": "Bu", "allowed_in": "infrared", "gruneisen_parameter": 0.11, "slope_cm-1_per_GPa": 3.3, "kinetic_energy_and_motion": "O 88%; stretches Se–O"}, {"frequency_cm-1": 881, "symmetry": "Au", "allowed_in": "infrared", "gruneisen_parameter": 0.16, "slope_cm-1_per_GPa": 4.9, "kinetic_energy_and_motion": "O 94%; stretches Se–O symmetrically"}, {"frequency_cm-1": 898, "symmetry": "Bu", "allowed_in": "infrared", "gruneisen_parameter": 0.14, "slope_cm-1_per_GPa": 4.6, "kinetic_energy_and_motion": "O 83%, Se 16%; stretches Se–O"}, {"frequency_cm-1": 904, "symmetry": "Ag", "allowed_in": "Raman", "gruneisen_parameter": 0.15, "slope_cm-1_per_GPa": 4.9, "kinetic_energy_and_motion": "O 82%, Se 18%; stretches Se–O"}, {"frequency_cm-1": 922, "symmetry": "Bg", "allowed_in": "Raman", "gruneisen_parameter": 0.15, "slope_cm-1_per_GPa": 4.9, "kinetic_energy_and_motion": "O 79%, Se 21%; stretches Se–O antisymmetrically"}, {"frequency_cm-1": 930, "symmetry": "Au", "allowed_in": "infrared", "gruneisen_parameter": 0.17, "slope_cm-1_per_GPa": 5.5, "kinetic_energy_and_motion": "O 77%, Se 21%; stretches Se–O antisymmetrically"}, {"frequency_cm-1": 941, "symmetry": "Bu", "allowed_in": "infrared", "gruneisen_parameter": 0.2, "slope_cm-1_per_GPa": 6.7, "kinetic_energy_and_motion": "O 78%, Se 21%; stretches Se–O antisymmetrically"}, {"frequency_cm-1": 948, "symmetry": "Au", "allowed_in": "infrared", "gruneisen_parameter": 0.17, "slope_cm-1_per_GPa": 5.8, "kinetic_energy_and_motion": "O 76%, Se 23%; stretches Se–O antisymmetrically"}, {"frequency_cm-1": 950, "symmetry": "Ag", "allowed_in": "Raman", "gruneisen_parameter": 0.22, "slope_cm-1_per_GPa": 7.3, "kinetic_energy_and_motion": "O 79%, Se 20%; stretches Se–O antisymmetrically"}, {"frequency_cm-1": 961, "symmetry": "Bg", "allowed_in": "Raman", "gruneisen_parameter": 0.21, "slope_cm-1_per_GPa": 7.2, "kinetic_energy_and_motion": "O 79%, Se 20%; stretches Se–O antisymmetrically"}, {"frequency_cm-1": 1273, "symmetry": "Au", "allowed_in": "infrared", "gruneisen_parameter": 0.14, "slope_cm-1_per_GPa": 6.2, "kinetic_energy_and_motion": "H 92%; bends HSeO₄ groups"}, {"frequency_cm-1": 1274, "symmetry": "Bu", "allowed_in": "infrared", "gruneisen_parameter": 0.14, "slope_cm-1_per_GPa": 6.5, "kinetic_energy_and_motion": "H 90%; bends HSeO₄ groups"}, {"frequency_cm-1": 1287, "symmetry": "Ag", "allowed_in": "Raman", "gruneisen_parameter": 0.15, "slope_cm-1_per_GPa": 6.7, "kinetic_energy_and_motion": "H 90%; bends HSeO₄ groups"}, {"frequency_cm-1": 1295, "symmetry": "Bg", "allowed_in": "Raman", "gruneisen_parameter": 0.16, "slope_cm-1_per_GPa": 7.2, "kinetic_energy_and_motion": "H 90%; bends HSeO₄ groups"}, {"frequency_cm-1": 3080, "symmetry": "Ag", "allowed_in": "Raman", "gruneisen_parameter": -0.39, "slope_cm-1_per_GPa": -42.7, "kinetic_energy_and_motion": "H 94%; stretches O–H"}, {"frequency_cm-1": 3085, "symmetry": "Bg", "allowed_in": "Raman", "gruneisen_parameter": -0.38, "slope_cm-1_per_GPa": -42.0, "kinetic_energy_and_motion": "H 94%; stretches O–H"}, {"frequency_cm-1": 3117, "symmetry": "Au", "allowed_in": "infrared", "gruneisen_parameter": -0.36, "slope_cm-1_per_GPa": -40.3, "kinetic_energy_and_motion": "H 94%; stretches O–H"}, {"frequency_cm-1": 3144, "symmetry": "Bu", "allowed_in": "infrared", "gruneisen_parameter": -0.34, "slope_cm-1_per_GPa": -37.6, "kinetic_energy_and_motion": "H 94%; stretches O–H"}], "bulk_modulus_GPa": 28, "percent_change_of_axes_for_1_percent_of_volume": {"a": 0.3, "b": 0.35, "c": 0.37}}, "ground_state": {"method": "r²SCAN", "program": "dft", "energy_above_hull_meV_per_atom": 0, "magnetic_order": "none"}, "notes_on_the_results": {"notes": ["A separate calculation of its harmonic spectrum, by frozen waves, found no imaginary mode at its own wavevectors."]}, "run_times": {"this_property": ["r²SCAN relaxation in a fixed cell, 9 runs (28 atoms, 112 k-points): from 10 s (2 steps) to 40 s (6 steps) on 16 vCPUs (AMD EPYC), summing to 4.2 min.", "r²SCAN DFPT Γ-point phonons with their ground state, 3 runs (28 atoms, 24 k-points): 55 s to 2.2 min each on 16 vCPUs (Intel Xeon), summing to 4.6 min.", "Together these used 2.4 vCPU-hours."]}}